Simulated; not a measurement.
{"formula": "CsRb2NpF6", "space_group": "C2/m", "property": "band gap", "method": {"name": "HSE06, without phonons or spin–orbit coupling", "program": "dft", "known_error": "We have no test on such magnets, and in our tests on four magnetic dioxides of actinides HSE06 missed the measured gap by 0.3 eV on average."}, "notes": ["HSE06 with spin–orbit coupling isn't set up here for magnets.", "Spin–orbit coupling, which is left out, splits a partly filled f shell, and may change this gap markedly.", "Coordinates of k are in the reciprocal axes of the conventional cell.", "The remaining notes are on the crystal's structure and ground state.", "A partly filled 5f shell has several states in r²SCAN, and a calculation can end in one that is up to 0.1 eV per atom above the lowest, with another gap and another ranking of the magnetic orders.", "The ground state's moments on neptunium are the spins alone, without the orbital moments that spin–orbit coupling brings. The real moments on neptunium, and their order, may be quite different, or they may vanish.", "r²SCAN puts the filled 5f levels of neptunium too high and the empty ones too low, so the real gap may be much wider than r²SCAN's, as it was by 1.5 to 2 eV in our tests of three dioxides.", "The ground state's two gaps alone don't show whether spin–orbit coupling has inverted the bands.", "r²SCAN can choose the wrong magnetic order, or give one to a crystal that really has none."], "caution": "The crystal's structure or ground state is in some doubt; see the notes after the results.", "structure": {"cell": {"a": 11.959, "b": 6.95, "c": 6.951, "beta": 123.78}, "sites": [["Cs", "2a", 0, 0, 0], ["Rb", "4i", 0.248, 0, 0.7131], ["Np", "2d", 0, 0.5, 0.5], ["F", "4i", 0.2925, 0, 0.15], ["F", "8j", 0.0858, 0.273, 0.3721]], "relaxed_in": "r²SCAN", "starting_structure": "a calculated one from the Alexandria database"}, "values": {"band_gap_eV": 2.09, "gap_type": "direct", "valence_top_at": "Γ", "conduction_bottom_at": "Γ", "least_direct_gap_eV": 2.09, "band_gap_with_spin_orbit_eV": null}, "ground_state": {"method": "r²SCAN", "program": "dft", "energy_above_hull_meV_per_atom": 64, "band_gap_eV": 0.78, "band_gap_with_spin_orbit_eV": 0.47, "magnetic_order": "ferromagnetic", "kind_of_order_is_decided_in_this_method": false}, "notes_on_the_results": {"notes": ["Both edges belong to the majority spin.", "The valence bands are as high at the zone-boundary point k = (1, 0, 0), to within 0.01 eV.", "The remaining notes are on the crystal's structure and ground state.", "The magnetic order is undecided, since the lowest states are too close to rank with confidence."]}, "run_times": {"this_property": ["HSE06 single point with band energies (10 atoms, 3×3×3 k-mesh, bands at 5 k-points, spin-polarised): 4.7 min on 16 vCPUs (Intel Xeon).", "PBEsol+U single point, 2 runs (10 atoms, 16 k-points, spin-polarised): 19 to 25 s each on 4 vCPUs (Intel Xeon).", "PBEsol+U search for the lowest filling of the orbitals (10 atoms, 16 k-points, spin-polarised, light settings): 56 s on 4 vCPUs (Intel Xeon).", "HSE06 single point with band energies, with its SCF unconverged, 2 runs (10 atoms, 3×3×3 k-mesh, bands at 5 k-points, spin-polarised): 52 to 57 s each on 16 vCPUs.", "Together these used 1.8 vCPU-hours."]}}